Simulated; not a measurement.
{"material": "amorphous C₇₄H₂₆ at 1.792 g/cm³", "family": "covalent amorphous films", "design": {"base": "C", "second": "H", "second_percent": 26, "third": null, "third_percent": 0, "fourth": null, "fourth_percent": 0, "packing": 62}, "nominal_atomic_percent": {"C": 74.0, "H": 26.0}, "method": "Learned potentials (NEPs) cooled 6 melts of about 123 atoms (starting temperature 4000 K) at 140 to 560 K/ps, at the design's density. Of several coolings of each, the amorphous one of lowest energy was annealed by the learned potential PET-MAD. The amorphous ones were 6 from NEP89. r²SCAN+rVV10 then relaxed each glass's atoms at 0 K. Springs hindered gas molecules from forming while it was hot, and where there is Si they also hinder any O from bonding to C or H. The density is an input. So fast a quench leaves far more dangling bonds than a real film has, and the composition may really crystallise or unmix. VASP then calculated the cells in r²SCAN+rVV10 at one k-point, without spin. A cell counts as relaxed if no force is over 0.15 eV/Å. A learned potential proposes how the ions follow a strain or a field, and directions in which it slides are pinned. That can leave one cell's modulus a fifth too high. The moduli are Voigt's averages, an upper bound. Neighbours are counted within 0.4 Å of the sum of their covalent radii but not across four-membered rings, and their means are over the atoms other than hydrogen. The mean bond length averages each kind of bond's median, and leaves out bonds to hydrogen. The formation energy is from the elements' crystals and molecules, whose runs had their own cutoff and k-meshes, with no correction. The electrons' responses are plain r²SCAN's. The spectrum is of independent electrons on a finer mesh, with the empty bands raised by HSE06's shift. The index is at 633 nm, from ε∞ in a finite field, with that spectrum's dispersion. A defect's absorption can pull a cell's index below √ε∞.", "check_against_measurements": {"summary": "Against measurements on deposited films, at their measured densities, this method's mean error, and its root-mean-square error in a change, were: Young's modulus 15% high and 31% (9 cases, and 4 with no value); index 31% high and 76% (10 cases, and 7 with no value); dielectric constant κ 4% low and 23% (13 cases, and 1 with no value). Over amorphous materials of all sorts, they were 1% high and 2% for 50 bond lengths, and 1% high and 13% for 53 coordination numbers. The index did no better than predicting no change. No formation energy or thermal conductivity was compared.", "properties": {"Young's modulus": {"bar": "missed, with an error in a change of 31%, against a bar of 22% and 143% for predicting no change", "least_change_taken_as_resolved": "37%"}, "dielectric constant κ": {"bar": "missed, with an error in a change of 23%, against a bar of 15% and 40% for predicting no change", "least_change_taken_as_resolved": "27%"}, "mean bond length": {"bar": "missed, with an error in a change of 2.7% among films, against a bar of 2% and 22% for predicting no change", "least_change_taken_as_resolved": "4%"}, "mean coordination number": {"bar": "missed, with an error in a change of 13% (15% among films), against a bar of 10% and 69% for predicting no change", "least_change_taken_as_resolved": "17%"}}, "failed": {"refractive index": "an error in a change of 76%, against a bar of 3.5% and 18% for predicting no change"}}, "density_g_per_cm3": {"mean": 1.792, "standard_error": 0.0, "cells": 6}, "youngs_modulus_gpa": {"mean": 121.811, "standard_error": 7.444, "cells": 6}, "mean_coordination": {"mean": 3.132, "standard_error": 0.026, "cells": 6}, "mean_bond_length_angstrom": {"mean": 1.439, "standard_error": 0.006, "cells": 6}, "formation_energy_ev_per_atom": {"mean": 0.317, "standard_error": 0.009, "cells": 6}, "pressure_gpa": {"mean": 0.198, "standard_error": 0.636, "cells": 6}, "reuss_lower_bound_on_youngs_modulus_gpa": 91.855, "neighbours": {"C": {"C": {"number": 2.78, "median_distance_angstrom": 1.439}, "H": {"number": 0.352, "median_distance_angstrom": 1.087}}, "H": {"C": {"number": 1.0, "median_distance_angstrom": 1.087}}}, "notes_on_the_results": {"remarks": ["Cell 1 gave no response to a field. Its gap in r²SCAN is under 0.25 eV, which is too narrow for a finite field.", "Cell 2 gave no response to a field. Its gap in r²SCAN is under 0.25 eV, which is too narrow for a finite field.", "Cell 3 gave no response to a field. Its Born charges missed their sum rule by over 0.1 e an atom, as a stalled run's can, and it is left out.", "Cell 4 gave no response to a field. The electrons didn't reach self-consistency.", "HSE06's highest filled and lowest empty levels at Γ, which may be a defect's, lie 0.22, 0.57, 0.43, 0.19 eV apart in the cells. It puts the six levels on each side of the gap 0.49 eV further apart, on average, than r²SCAN does."]}, "run_times": ["melt and quenches on learned NEPs in LAMMPS, and an anneal on PET-MAD-S 1.6, 6 runs (123 atoms): 4,365 to 5,507 s each on 4 vCPUs (AMD EPYC, Intel Xeon).", "r²SCAN+rVV10 relaxation in VASP, 6 runs (123 atoms): 331 to 696 s each on 16 vCPUs (AMD EPYC, Intel Xeon).", "r²SCAN response to a field in VASP, with no result, 3 runs: 62 to 4,517 s each on 16 vCPUs (AMD EPYC, Intel Xeon).", "r²SCAN+rVV10 elastic constants in VASP, 6 runs (123 atoms): 693 to 1,086 s each on 16 vCPUs (AMD EPYC, Intel Xeon).", "HSE06 levels in VASP, 4 runs (123 atoms): 85 to 561 s each on 16 vCPUs (AMD EPYC, Intel Xeon).", "r²SCAN optical spectrum in VASP, 4 runs (123 atoms): 287 to 436 s each on 16 vCPUs (AMD EPYC, Intel Xeon).", "r²SCAN response to a field in VASP (123 atoms): 2,960 s on 16 vCPUs (AMD EPYC).", "a step, with no result: 6,063 s on 16 vCPUs (AMD EPYC)."]}